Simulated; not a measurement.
{"formula": "ScCoPt2", "space_group": "P4/mmm", "property": "plasma frequency and Fermi velocity", "method": {"name": "r²SCAN", "program": "The DFT code and BoltzTraP2 26.3.1", "known_error": "In our tests on 28 metals, its plasma frequencies missed the measured ones by 13% in the median and were mostly too high, most of all in the magnets Fe and FeSn, at 1.7 and 2.6 times the measured."}, "notes": ["BoltzTraP2 interpolated the bands from 729 irreducible k-points. The sums over the Fermi surface are at 300 K, without spin–orbit coupling, averaged over magnetic domains. The plasma frequency is Drude's, unscreened. All electrons are taken to have one mean free path λ, which isn't calculated. Correlations that make electrons heavier are left out.", "These are the figures of the magnetic order that is given, and can change much with that order.", "The remaining notes are on the crystal's structure and ground state.", "r²SCAN puts the magnetic metals Cr, Fe and Co too low in energy beside many of their compounds, so one that has been made can seem unstable, most of all where that element is among its competing phases.", "r²SCAN can give a metal moments that are too large, or that the real one lacks, and can choose the wrong order."], "caution": "The crystal's structure or ground state is in some doubt; see the notes after the results.", "values": {"plasma_frequency_eV": 4.37, "rms_fermi_velocity_1e5_m_per_s": 5.75, "resistivity_times_mean_free_path_1e-16_ohm_m2": 15.7, "lowest_plasma_frequency_eV": 4.13, "highest_plasma_frequency_eV": 4.8, "resistivity_times_mean_free_path_along_best_axis_1e-16_ohm_m2": 12.1, "resistivity_times_mean_free_path_along_worst_axis_1e-16_ohm_m2": 18.3}, "structure": {"cell": {"a": 3.991, "c": 3.788}, "sites": [["Sc", "1a", 0, 0, 0], ["Co", "1c", 0.5, 0.5, 0], ["Pt", "2e", 0, 0.5, 0.5]], "relaxed_in": "r²SCAN", "starting_structure": "a calculated one from the Alexandria database"}, "ground_state": {"method": "r²SCAN", "program": "dft", "energy_above_hull_meV_per_atom": 62, "magnetic_order": "antiferromagnetic"}, "notes_on_the_results": {"notes": ["The plasma frequency is 4.13 eV in the ab plane and 4.80 along c, with a root mean square of 4.37. On their own k-mesh, these sums have 0.33 states per eV and atom at the Fermi level.", "The resistivity times λ is 18.3 × 10⁻¹⁶ Ω m² in the ab plane and 12.1 along c, with a harmonic mean of 15.7.", "The remaining notes are on the crystal's structure and ground state.", "In its magnetic order, a distortion strains the crystal by up to 2.0%, which is averaged out in the structure that is given."]}, "run_times": {"this_property": ["r²SCAN single point with band energies, 6 runs (8 atoms, 1,728 k-points, spin-polarised): from 23 s (bands at 115 k-points) to 41 s (bands at 320 k-points) on 16 vCPUs (AMD EPYC), summing to 3.3 min.", "BoltzTraP2, band interpolation and Boltzmann transport, 3 runs (8 atoms, 14 bands): from 11 s (115 irreducible k-points) to 18 s (729 irreducible k-points) on 4 vCPUs (AMD EPYC), summing to 43 s.", "Together these used 56 vCPU-minutes."]}}